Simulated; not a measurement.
{"formula": "K2PbInBr5", "space_group": "Cmc2_1", "property": "relaxed structure and formation energy", "method": {"name": "r²SCAN+rVV10", "program": "dft"}, "notes": ["A learned potential took the relaxation's first steps, and DFT finished it. No distortion of lower symmetry was looked for, except any that an order of spins or orbitals brings, so the crystal may be unstable against one.", "The values with spin–orbit coupling rest on a further run, with no atom moved. All the others leave it out. In our tests on four compounds of Pb, formation energies lay 0.12 eV per atom below measured enthalpies on average without the coupling, and 0.03 below with it.", "The hull is built from a list of measured and predicted phases of these elements, in the same method. Most of those were relaxed by a learned potential and then loosely by DFT, which in a few left the potential's cell as it was.", "Without spin–orbit coupling, which lowers free atoms of Tl, Pb, Bi and Po, the cohesive energy is too high.", "A label such as K1 counts that element's sites, in the structure's order.", "The formation energy is relative to bcc K, fcc Pb, fcc In and solid Br₂.", "Our list of phases has no other structure of this formula, so none was compared.", "Without spin–orbit coupling, the gap in r²SCAN+rVV10 of a halide of Tl or Pb is typically about 10% too narrow.", "With spin–orbit coupling a gap in r²SCAN+rVV10 is usually too narrow, so it needn't be nearer the real one than the gap without."], "values": {"formation_energy_eV_per_atom": -1.335, "energy_above_hull_meV_per_atom": 71, "cohesive_energy_eV_per_atom": 3.0, "band_gap_eV": 2.5, "gap_is_direct": false, "least_direct_gap_eV": 2.64, "density_g_per_cm3": 3.9, "volume_Å3_per_atom": 37.79, "magnetic_order": "none", "formation_energy_with_spin_orbit_eV_per_atom": -1.301, "band_gap_with_spin_orbit_eV": 2.03, "least_direct_gap_with_spin_orbit_eV": 2.15, "dimensions_of_bonding": 3, "is_polar": true, "nearest_neighbours_Å": {"Pb–Br": 2.96, "In–Br": 3.03, "K–Br": 3.19}, "neighbours": {"K1": "6 Br at 3.22 to 3.34 Å [KBr₆ octahedron, angles 79 to 117°]", "K2": "6 Br at 3.19 to 3.42 Å [KBr₆ octahedron, angles 78 to 113°]", "Pb": "6 Br at 2.96 to 3.12 Å [PbBr₆ octahedron, angles 87 to 94°]", "In": "5 Br at 3.03 to 3.51 Å", "Br1": "1 Pb at 3.04 Å, 2 In at 3.17 Å and 2 K at 3.31 and 3.33 Å", "Br2": "2 Pb at 3.12 Å and 3 K (1 at 3.34 and 2 at 3.42 Å)", "Br3": "2 Pb at 3.00 Å, 1 K at 3.22 Å and 1 In at 3.51 Å", "Br4": "1 Pb at 2.96 Å, 1 In at 3.03 Å and 2 K at 3.25 Å", "Br5": "4 K (2 at 3.19 and 2 at 3.22 Å) and 1 In at 3.22 Å"}, "lowest_mixture_of_other_formulas": [{"formula": "KPb2Br5", "space_group": "P2_1/c", "share_of_atoms": 0.444, "formation_energy_eV_per_atom": -1.308, "structure_is_from": "the Materials Project"}, {"formula": "KBr", "space_group": "Fm-3m", "share_of_atoms": 0.333, "formation_energy_eV_per_atom": -1.979, "structure_is_from": "the Materials Project"}, {"formula": "InBr", "space_group": "Cmcm", "share_of_atoms": 0.222, "formation_energy_eV_per_atom": -0.741, "structure_is_from": "the Materials Project"}], "energy_above_that_mixture_meV_per_atom": 71}, "structure": {"cell": {"a": 4.376, "b": 18.878, "c": 16.468}, "sites": [["K", "4a", 0, 0.0528, 0], ["K", "4a", 0, 0.1535, 0.4031], ["Pb", "4a", 0, 0.2606, 0.624], ["In", "4a", 0, 0.4413, 0.2265], ["Br", "4a", 0, 0.1013, 0.5961], ["Br", "4a", 0, 0.2297, 0.9892], ["Br", "4a", 0, 0.2563, 0.2471], ["Br", "4a", 0, 0.4165, 0.6418], ["Br", "4a", 0, 0.4694, 0.8934]], "relaxed_in": "r²SCAN+rVV10", "before_relaxation": {"source": "a calculated one from the Alexandria database", "space_group": "Cmc2_1", "cell": {"a": 4.536, "b": 19.156, "c": 16.875}, "sites": [["K", "4a", 0, 0.0556, 0], ["K", "4a", 0, 0.15, 0.4038], ["Pb", "4a", 0, 0.2576, 0.6277], ["In", "4a", 0, 0.4447, 0.2227], ["Br", "4a", 0, 0.099, 0.598], ["Br", "4a", 0, 0.2347, 0.9975], ["Br", "4a", 0, 0.2575, 0.2482], ["Br", "4a", 0, 0.4126, 0.6372], ["Br", "4a", 0, 0.4736, 0.8926]]}}, "notes_on_the_results": {"notes": ["Through its 6 Br, Pb shares edges with 2 Pb and 2 In, and a corner with 1 In. Through its 5 Br, In shares edges with 2 Pb, and corners with 1 Pb and 2 In (In–Br–In 87°). That count leaves out K.", "No moments survive from a start with parallel spins.", "The band gap is indirect, from the zone-boundary point k = (0.5, 0.5, 0) to Γ. The least direct gap lies at Γ. Here k is in the reciprocal axes of the conventional cell."], "on_the_method": {"known_error": "On compounds with a large volume per atom in our tests, it missed measured formation enthalpies by 0.06 eV per atom and volumes by 1.7% on average. Its competing phases and elements may have used any of our builds. Put on one zero, their energies agreed within 0.13 meV per atom in nine of ten, but about one magnetic run in fifty ended in another state."}}, "run_times": {"relaxation_and_ground_state": ["The learned potential PET-MAD, first guess at the structure, which DFT may not use (18 atoms): 18 s on 4 vCPUs (AMD EPYC).", "r²SCAN+rVV10 single point (18 atoms, 20 k-points, spin-polarised): 17 s on 16 vCPUs (Intel Xeon).", "r²SCAN+rVV10 single point (18 atoms, 12 k-points): 22 s on 4 vCPUs (Intel Xeon).", "r²SCAN+rVV10 relaxation, 2 runs (18 atoms): 31 s (20 k-points, 8 steps) and 35 s (80 k-points, 2 steps) on 16 vCPUs (Intel Xeon).", "r²SCAN+rVV10 single point with band energies, 2 runs (18 atoms, 20 k-points): 19 s (bands at 29 k-points) and 20 s (bands at 9 k-points) on 16 vCPUs (Intel Xeon).", "r²SCAN+rVV10+SOC single point with band energies, 2 runs (18 atoms, 12 k-points): 30 s (bands at 9 k-points) and 55 s (with a search for the band edges over many further k-points) on 16 vCPUs (Intel Xeon).", "Together these used 58 vCPU-minutes."]}}